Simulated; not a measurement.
{"step": "Sc(Me-amd)Cp2* → ScCp2* + Me-amd*", "covered_by": "CH3*, 14 in the cell, or 6.9 a nm²", "abbreviations": {"Me-amd": "N,N'-dimethylacetamidinate, C4H9N2", "Cp": "cyclopentadienyl, C5H5"}, "face": "Al₃Sc(111)", "about": "Part of a network of reactions for the thermal atomic layer deposition of Al3Sc on itself. The slab was cut from the crystal at rev-vdW-DF2's lattice (a = 4.094 Å), and is 7.3 Å thick, with its lowest 50% of atoms held and Al and Sc outermost. In rev-vdW-DF2 it had the lowest surface energy of 9 endings of 5 low-index faces that aren't polar, each in its smallest cell, at chemical potentials midway between those of the film's equilibria with its two neighbouring solids. In rev-vdW-DF2's tests of this slab with Cl, CO and an adatom, a finer k-mesh than the energies' moved an energy of adsorption by up to 0.03 eV (2.3%), a wider cell (where the site was the same) by 0.04 eV (2.8%), and more held layers by 0.11 eV (7.6%), where the percentages are of those energies' mean size.", "method": "Plane-wave PAW DFT in our DFT code. rev-vdW-DF2 made the structures and vibrations, from starts that learned potentials proposed, and r²SCAN+rVV10, optB88-vdW and RPBE are single points on those structures. optB88-vdW is close kin to rev-vdW-DF2, so their agreement shows little. RPBE has no dispersion, so it binds large fragments too weakly, to the slab and to each other. A star marks what is adsorbed. Energies are electronic, with no zero-point energy unless they say so. PET-MAD ran with D3 dispersion. The slab is Al84Sc28, with its lowest 56 atoms held, in a cell of 2.03 nm² by 27.5 Å, with a dipole correction. Its k-mesh is 2×2 shifted for structures and 2×2 shifted for energies, which are extrapolated from a Gaussian smearing of 0.2 eV. Each energy had a search for lower electronic states. rev-vdW-DF2's also tested for a magnet, and the other methods have spin only where it found one. In a bond or a structure the slab's atoms are marked (s) and the layer's (l), and z is from the slab's highest atom under the layer alone. Atoms count as bonded within 1.22 times the sum of their covalent radii plus 0.1 Å, and hollows of different stacking aren't told apart. Wavenumbers are with the slab held still, so by the reduced mass the stretch of a bond to one of its atoms is too low, by up to about half where that atom is much the lighter. The layer is held still too, so the stretch of a heavy atom's bond to one of its light atoms can be several times too low. The layer's copies are spectators, and whatever the equation names is added to them. Every structure has that same count, which stay whole on the slab but are arranged anew, and its energy is taken against the layer alone, as its own search arranged it, which needn't be the lowest way. What is added can squeeze the spectators into the rest of a small cell, which can cost more than on a wide face at this coverage. Only a metal atom that is added, bare or in a complex, may bond to spectators, and not if one of its ligands is their like. Any other bond to one counts as another species, and so as another step. Whether such a layer would form, or last at a process's temperature, isn't tested here. Each reactant and product is at its lowest found, in a cell of its own with the whole layer. But Sc(Me-amd)Cp2* was sought by landing the free molecule, so a lower form may lie behind a barrier. A path may pass through such a form, and the values still count from the given one.", "the_layer_alone_in_rev-vdW-DF2": {"copies_by_their_bonds": {"C to 1 Al and 1 Sc": 14}}, "search": "The learned potential PET-MAD began 32 scans, tried tops in 64 further arrangements of the spectators, and refined the lowest. DFT tried 2 of its lowest paths, and a lower one may exist. Moves between sites, of the spectators too, are taken to be faster than the step.", "known_errors": ["Against 15 barriers of small molecules on Ru, Rh, Ir and NiAl, derived from measurements (three are those of functionals that match molecular beams, one of them RPBE), the mean absolute error was 0.41 eV (46% of the mean size) in rev-vdW-DF2, 0.50 (55%) in r²SCAN+rVV10, 0.35 (39%) in optB88-vdW and 0.16 (18%) in RPBE. On average rev-vdW-DF2 put the 7 from the gas 0.56 eV (77%) too low, the 5 splittings on the surface 0.29 eV (31%) too low and the 3 recombinations 0.28 eV (22%) too high. In rev-vdW-DF2, 29 differences between them of over 0.2 eV (0.87 on average) were 58% off, and 86% had the right sign. So rev-vdW-DF2 missed our pass mark (0.2 eV and 25%, with differences under 50% off and 85% right in sign). RPBE met it. Trends between faces are barely tested. No measured case had a halogen, a precursor or a large ligand, or was on Mo or a silicide.", "In all 26 whole reactions that were checked against tabulated enthalpies (of metal halides, carbonyls and RuO₄), all four methods put the way from the gaseous precursor to the film too far uphill, by a mean 1.6 to 1.9 eV a molecule (47% to 57% of the mean size). Their spread doesn't show this error, and how it's shared among the steps is unknown.", "That check is of clean faces. Among spectators only two values were checked, water's binding among O on Ru and CO's barrier to burning among O on Rh (with 0.44 of a layer, against the measured 0.5), and the mean absolute error was 0.18 eV (20% of the mean size) in rev-vdW-DF2, 0.33 (37%) in r²SCAN+rVV10, 0.18 (21%) in optB88-vdW and 0.27 (30%) in RPBE. These are too few for a pass.", "A lower arrangement may exist. A fragment that is no step's reactant has seldom had such a start.", "It found one for 1 of the 2 that had none.", "In 14 random cases with no spin in the narrower cells, VASP's r²SCAN+rVV10 gave the saddles' heights over their two ends within 0.008 eV of this program's on average (1.0% of their mean size), and 0.04 eV at worst."], "outcome": "The top is a saddle that was converged on DFT's forces, with a negative curvature along its mode. DFT relaxations from its two sides gave the structures before and after it. Those could stop at 0.05 eV/Å, so either may be a shelf and no true minimum. It's the highest point of a path of several stages, not all of which DFT followed. The reactants are still whole on both sides of this saddle, so it only changes how they're bound. ", "top_above_the_reactants_eV": {"covered": {"rev-vdW-DF2": 2.74, "r²SCAN+rVV10": 2.8, "optB88-vdW": 2.8, "RPBE": 4.28, "range": "1.54 eV, 49% of their mean size (0.06 eV without RPBE)"}}, "top_above_the_free_molecule_eV": {"covered": {"rev-vdW-DF2": 2.05, "r²SCAN+rVV10": 2.07, "optB88-vdW": 1.87, "RPBE": 4.71, "range": "2.84 eV, 106% of their mean size (0.20 eV without RPBE)", "signs": "agree"}}, "rates": {"about": "By transition-state theory, at kT/h over the highest in free energy of the top and the two sides, with no tunnelling, diffusion or count of equivalent paths. Where two fragments meet, a constant is per site, and is to be multiplied by both coverages. The adsorbate's atoms vibrate harmonically on a rigid slab, with imaginary modes and those under 50 cm⁻¹ raised to that, which understates the entropy of what is loosely bound. They leave out the layer's own vibrations and the entropy of its arrangements. The products apart have no energy here, so no rise to them is counted.", "°C": [200, 300, 400], "forward": {"rev-vdW-DF2_zero_point_change_to_the_top_eV": -0.03, "rev-vdW-DF2_prefactor_over_the_top_at_300_°C_per_s": "4.0e+10", "log10_rate_constant_per_s": {"rev-vdW-DF2": [-18.2, -13.2, -9.7], "r²SCAN+rVV10": [-18.8, -13.7, -10.2], "optB88-vdW": [-18.9, -13.8, -10.2], "RPBE": [-34.6, -26.8, -21.3], "range": [16.4, 13.6, 11.6], "range_without_RPBE": [0.7, 0.6, 0.5]}}, "from_the_gas": {"about": "Of an ideal gas that is trapped at every collision, and then either leaves or takes this step, on 15 sites a nm². It assumes a free way to where the path begins, which may be a ready hole in the layer, so the real chance may be orders of magnitude lower.", "collisions_per_site_and_s_at_10_Pa": [5000.0, 4500.0, 4200.0], "log10_chance_per_collision_if_the_way_in_is_free": {"rev-vdW-DF2": [-30.6, -26.7, -23.9], "r²SCAN+rVV10": [-30.8, -26.9, -24.1], "optB88-vdW": [-28.6, -25.0, -22.5], "RPBE": [-58.9, -50.1, -43.8], "range": [30.3, 25.1, 21.3], "range_without_RPBE": [2.2, 1.9, 1.6]}}}, "in_rev-vdW-DF2": {"apart": {"Sc(Me-amd)Cp2*": "it lies clear of the slab"}, "along_the_path": {"before": {"eV_against_the_top_on_the_structures_mesh": -0.91, "parting_Sc1–N12_Å": 2.2, "bonded": "H to 1 Sc; N to 1 Al"}, "top": {"eV_against_the_top_on_the_structures_mesh": 0.0, "parting_Sc1–N12_Å": 3.66, "bonded": "C to 1 Sc; N to 1 Al"}, "after": {"eV_against_the_top_on_the_structures_mesh": -0.02, "parting_Sc1–N12_Å": 4.17, "bonded": "C to 1 Sc; N to 1 Al"}}, "at_the_top": {"bonds_to_the_slab_Å": {"C2–Sc(s)": [2.77], "N6–Al(s)": [1.98]}, "own_bonds_Å": {"Sc1–C2": 2.67, "Sc1–H4": 2.25, "C2–H4": 1.14, "C2–N6": 1.45, "N6–C7": 1.39, "C7–C8": 1.5, "C7–N12": 1.3, "N12–C13": 1.45, "Sc1–C17": 2.46, "Sc1–C19": 2.44, "C17–C19": 1.42, "Sc1–C21": 2.43, "C19–C21": 1.42, "Sc1–C23": 2.44, "C21–C23": 1.42, "Sc1–C25": 2.47, "C17–C25": 1.42, "C23–C25": 1.42, "Sc1–C27": 2.47, "Sc1–C29": 2.46, "C27–C29": 1.42, "Sc1–C31": 2.46, "C29–C31": 1.42, "Sc1–C33": 2.45, "C31–C33": 1.42, "Sc1–C35": 2.46, "C27–C35": 1.42, "C33–C35": 1.42}, "bader_charge_e": -0.51, "bader_charges_e": {"Sc1": 1.64, "C2": 0.16, "N6": -1.31, "C7": 0.99, "C8": -0.01, "N12": -1.14, "C13": 0.35, "C17": -0.15, "C19": -0.16, "C21": -0.19, "C23": -0.17, "C25": -0.13, "C27": -0.15, "C29": -0.15, "C31": -0.17, "C33": -0.16, "C35": -0.14}, "work_function_eV": {"the_layer_alone": 3.52, "with_it": 3.21}, "wavenumbers_cm-1": "54i 42 44 48 56 69 72 78 89 107 121 150 154 159 164 214 250 252 255 262 270 300 311 335 344 377 406 459 504 576 598 604 605 607 648 770 774 775 780 782 794 821 830 831 832 834 871 876 880 884 948 1002 1004 1005 1007 1010 1021 1046 1050 1052 1056 1057 1067 1068 1121 1122 1122 1154 1237 1245 1247 1304 1340 1351 1354 1357 1360 1388 1420 1421 1423 1424 1426 1428 1434 1439 1453 1465 1558 2473 2692 2810 2863 2906 2911 2968 2984 2996 3041 3079 3103 3118 3123 3129 3131 3140 3152 3157", "to_the_nearest_spectators_Å": ["H3–H(l) 2.16", "H30–H(l) 2.18", "H11–H(l) 2.35"], "structure_Å": "Sc1 0.00 0.00 3.92; C2 2.23 -0.19 2.46; H3 2.61 0.71 1.91; H4 1.19 -0.41 2.06; H5 2.26 0.15 3.52; N6 3.07 -1.36 2.33; C7 3.53 -1.84 3.55; C8 4.05 -3.25 3.57; H9 3.38 -3.88 4.18; H10 5.05 -3.32 4.03; H11 4.08 -3.69 2.56; N12 3.40 -1.13 4.63; C13 3.87 -1.68 5.89; H14 4.97 -1.81 5.90; H15 3.42 -2.66 6.14; H16 3.61 -0.98 6.70; C17 0.29 -2.09 5.20; H18 1.17 -2.20 5.82; C19 0.17 -2.43 3.83; H20 0.95 -2.86 3.19; C21 -1.14 -2.08 3.40; H22 -1.53 -2.22 2.39; C23 -1.83 -1.52 4.50; H24 -2.85 -1.15 4.50; C25 -0.95 -1.53 5.62; H26 -1.18 -1.18 6.62; C27 1.08 1.77 5.26; H28 2.06 1.56 5.69; C29 0.84 2.32 3.97; H30 1.60 2.61 3.25; C31 -0.56 2.39 3.78; H32 -1.05 2.77 2.88; C33 -1.19 1.88 4.94; H34 -2.27 1.80 5.10; C35 -0.18 1.50 5.86; H36 -0.33 1.09 6.85; Sc(s) 1.54 0.43 -0.15; Al(s) 3.56 -1.59 0.42; H(l) 4.70 0.72 2.45; H(l) 1.34 4.55 2.30; H(l) 6.22 -4.51 2.01"}}, "notes": ["Sc(Me-amd)Cp2* is bound differently on the clean face (C to 1 Sc (×5)), so the two faces' values are of unlike states.", "The clean face's top is no saddle.", "The two faces' tops are bound in unlike ways, so their difference includes a change of path.", "In RPBE the reactant lies above the free molecule at this structure, so barriers and rates from that state mean little there."], "run_times": ["a search for a fragment's layers with the learned potential PET-MAD (224 atoms): 5,656 s on 16 vCPUs (AMD EPYC).", "anneals by molecular dynamics, and relaxations with a learned potential, and not DFT (168 atoms): 98 s on one shared H100.", "relaxations with a learned potential, and not DFT (168 atoms): 2 s on one shared H100.", "rev-vdW-DF2 relaxation of a slab in our DFT code, 5 runs (168 atoms): 112 to 549 s each on 16 vCPUs (AMD EPYC, Intel Xeon).", "rev-vdW-DF2 single point on a slab in our DFT code, with a search for lower electronic states, 4 runs (168 to 204 atoms): 73 to 343 s each on 16 vCPUs (AMD EPYC, Intel Xeon).", "a search for a fragment's poses with the learned potential PET-MAD (148 atoms): 2,035 s on 16 vCPUs (AMD EPYC).", "a search for a step's saddles with the learned potential PET-MAD, 2 runs (148 to 204 atoms): 6,558 to 6,720 s each on 16 vCPUs (AMD EPYC).", "a search for a fragment's poses among spectators with the learned potential PET-MAD (204 atoms): 1,320 s on 16 vCPUs (AMD EPYC).", "rev-vdW-DF2 search for a saddle and its ends in our DFT code, with the learned potential PET-MAD choosing the steps (204 atoms): 13,594 s on 16 vCPUs (Intel Xeon).", "r²SCAN+rVV10 single point on a slab in our DFT code, with a search for lower electronic states, 2 runs (168 to 204 atoms): 218 to 270 s each on 16 vCPUs (Intel Xeon).", "optB88-vdW single point on a slab in our DFT code, with a search for lower electronic states, 2 runs (168 to 204 atoms): 99 to 111 s each on 16 vCPUs (Intel Xeon).", "RPBE single point on a slab in our DFT code, with a search for lower electronic states, 2 runs (168 to 204 atoms): 51 to 61 s each on 16 vCPUs (AMD EPYC, Intel Xeon).", "rev-vdW-DF2 force constants of an adsorbate by finite differences in our DFT code, 6 runs (204 atoms): 1,288 to 3,576 s each on 16 vCPUs (AMD EPYC, Intel Xeon)."]}